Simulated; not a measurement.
{"formula": "Rb2KVI6", "space_group": "R-3", "property": "band gap", "method": {"name": "HSE06, without phonons or spin–orbit coupling, but for the values that name the coupling", "program": "dft", "known_error": "In our tests on 44 magnetic insulators of 3d metals, HSE06 missed the measured gap, mostly an edge of absorption, by 0.7 eV on average, and was usually too wide."}, "notes": ["HSE06 can hold up moments and open a false gap in a compound that is really a metal, as many with one d electron or a mixed valence are.", "That is with the moments along c, and is only an estimate, since a magnet's band edges may be other states in the two methods.", "The remaining notes are on the crystal's structure and ground state.", "r²SCAN+U+rVV10 can choose the wrong magnetic order, or give one to a crystal that really has none."], "caution": "The crystal's structure or ground state is in some doubt; see the notes after the results.", "structure": {"cell": {"a": 8.726, "c": 19.224}, "sites": [["Rb", "6c", 0, 0, 0.2556], ["K", "3a", 0, 0, 0], ["V", "3b", 0, 0, 0.5], ["I", "18f", 0.0452, 0.4385, 0.2489]], "relaxed_in": "r²SCAN+U+rVV10 (U = 1 eV on V)", "starting_structure": "a calculated one from the Alexandria database"}, "values": {"band_gap_eV": 1.99, "gap_type": "direct", "valence_top_at": "Γ", "conduction_bottom_at": "Γ", "least_direct_gap_eV": 1.99, "band_gap_with_spin_orbit_eV": 1.76, "sizes_of_the_largest_moments_within_atomic_spheres_μB": {"V": 1.98}}, "ground_state": {"method": "r²SCAN+U+rVV10", "program": "dft", "energy_above_hull_meV_per_atom": 42, "band_gap_eV": 1.13, "band_gap_with_spin_orbit_eV": 0.91, "magnetic_order": "ferromagnetic", "kind_of_order_is_decided_in_this_method": false}, "notes_on_the_results": {"notes": ["Both edges belong to the majority spin.", "The gap with spin–orbit coupling is HSE06's, less the 0.23 eV that the coupling takes from the gap in r²SCAN+U+rVV10 on this structure.", "The remaining notes are on the crystal's structure and ground state.", "The magnetic order is undecided, since the lowest states are too close to rank with confidence. The spins lie 8.2 Å or more apart and hardly couple, so they would be paramagnetic at all but the lowest temperatures.", "The gap depends on the order: in r²SCAN+U+rVV10 and on the same k-points, another state, with opposed spins and no net moment, has a gap that is 0.05 eV wider."]}, "run_times": {"this_property": ["HSE06 single point with band energies (10 atoms, 3×3×3 k-mesh, bands at 3 k-points, spin-polarised): 91 s on 16 vCPUs (Intel Xeon)."]}}